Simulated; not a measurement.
{"film": "hydrogenated amorphous silicon, with 10% H", "guest": "Rh", "charge": "+1", "method": "Plane-wave PAW DFT in our DFT code, at Γ, in fixed periodic cells with one added atom of the guest. Many starts were proposed by a learned potential, and r²SCAN found every structure here, with a cutoff of 330 eV, coarse grids and a held total spin. Energies are single points at those structures, with a free spin and the program's search for lower electronic states, in r²SCAN, r²SCAN+rVV10 and PBEsol at 570 eV, and in HSE06 and DD-PBE0 at 510 eV. (The cutoffs are smooth, and the program's warnings quote their upper ends, 10% higher.) Another method may prefer another site, spin or path than r²SCAN's. DD-PBE0 is PBE0 with 1/ε∞ of exact exchange, here 0.09. A full shell with a wide gap was tested for a magnetic state only in r²SCAN. There is no spin–orbit coupling, and no thermal or zero-point term. A cell's highest filled and lowest empty Kohn–Sham levels are given where they lie at the guest, shifted for its images, which can put them outside the gap.", "cells": "The film is modelled by 6 periodic cells, with no surface, which were chosen from 20 for a low energy, a wide gap and few dangling bonds. First learned NEP potentials quenched them from the melt at a median rate of about 20 K/ps and a chosen density, with springs against gas molecules, and the learned PET-MAD-S 1.6 annealed those. r²SCAN, in an earlier build of our DFT code, then aged each by keeping whichever of over 100 local disturbances lowered it, and r²SCAN+rVV10 relaxed it to zero stress. This record uses 3 of them.", "check_against_measurements": "This has only loose comparisons, with trap-limited diffusion in amorphous silicon without hydrogen. r²SCAN's barriers of Cu⁺, Ag⁺ and Li⁺ are 9%, 27% and 41% under those, and neutral Au's is 29% over. In the method's main check, which it missed, singly charged ions' barriers in SiO₂ and As₂Se₃ were about a quarter too low.", "known_errors": "Cells' barriers scatter by a median 21% of their mean. A missed chain leaves a barrier too high, and a missed site too low. Searched twice as hard from another seed, 11 barriers under 2.8 eV moved by a mean of 7% (37% at worst). Higher ones are usually too high: 11 moved by a mean of 12% (39% at worst), mostly downwards. The RPA, at r²SCAN's structures, differed from 113 full shells' barriers by a mean of 4%, and VASP's r²SCAN from 14 barriers by 1%. In cells four times as large, 9 barriers at charge +1 moved by a mean of 1.4%, and 3 other saddles weren't found again. Real films have rarer and deeper traps, and other defects, than a few small cells do.", "film_alone": {"atoms_in_a_cell": {"H": 12, "Si": 108}, "density_g_per_cm3": 2.16, "r²SCAN_permittivity_at_Γ_as_a_median_of_three_cells": {"static": 11.52, "optical": 11.04}, "gap_at_Γ_eV": {"r²SCAN": 1.27, "r²SCAN+rVV10": 1.26, "PBEsol": 1.04, "HSE06": 1.65, "DD-PBE0": 1.51}}, "definitions": "A cell's barrier is the highest top on the lowest chain of hops found that takes the guest from its lowest site to a site at least 10 Å away, and counts from the lowest site. The search, in r²SCAN, pulled the guest from the low sites in many directions, ran elastic bands between some of them, converged the saddles that mattered, and relaxed to both sides of each. The other methods were run only at the first site and r²SCAN's one or two highest tops, so they can miss their own highest. It's that atom's own barrier, with no field and no other defect. The charge is the whole cell's, and the barrier has no correction for its images. The film's strain energy is that of its atoms as they stand, with the guest taken away, over the untouched film. Its lasting change compares the last site with the first, each emptied and relaxed. Two of the film's atoms count as bonded up to 0.33 Å over their covalent radii's sum, unless both are Si, Ge, B or P and they share two or more N, O or C neighbours. A bond is listed as broken or made only if their distance also changes by over 0.5 Å, and a metal's contacts with metals, Si or Ge aren't listed.", "this_charge's_mean_energy_over_the_stablest_at_mid-gap_eV": {"r²SCAN": 0.19, "HSE06": 0.15}, "methods_spread_percent_of_r²SCAN's": 11, "methods_agree_on_the_cells'_order": true, "by_cell": {"cell 1": {"search": "6 paths that a learned potential proposed, 92 pulls (30 of them drawing together atoms of the film that had lost a bond) and 15 bands met 95 sites and 2 converged saddles, in 11,917 force calls, of which the last 4,374 gained little or nothing.", "r²SCAN": {"lowest_site": {"film's_bonds_changed": {"broken": {"Si–Si": 2}, "made": {"Si–Si": 1}}, "neighbours_Å": "Si 2.34, Si 2.35, Si 2.37, Si 2.54, Si 2.56, Si 2.85", "cell's_moment_μB": 0, "film's_strain_energy_eV": 1.24, "atoms_within_3.6_Å_of_the_guest_xyz": "Si -0.92 -2.11 -0.39; Si -0.98 0.89 -1.94; Si -1.60 0.27 1.73; Si 2.36 0.33 0.85; Si 0.60 -0.07 2.49; Si 2.33 -1.39 -0.86; Si -1.01 2.95 -0.89; Si 1.03 -3.35 -0.55"}, "highest_top": {"distance_from_the_lowest_site_Å": 6.7, "film's_bonds_changed_since_then": {"broken": {"Si–Si": 1}, "made": {"Si–Si": 2}}, "neighbours_Å": "Si 2.25, Si 2.38, Si 2.39, Si 2.40, Si 2.54, Si 2.96, Si 3.08", "cell's_moment_μB": 0, "film's_strain_energy_eV": 1.58, "atoms_within_3.6_Å_of_the_guest_xyz": "Si -1.74 0.46 1.35; Si 0.86 -1.53 -1.60; Si 0.64 -0.36 2.28; Si 0.65 1.24 -1.95; Si -1.85 -1.75 -0.01; Si 2.71 -0.25 1.15; Si 1.04 2.89 -0.22; Si -2.30 2.12 -0.28; Si -1.59 1.61 -2.48; Si -1.25 -2.40 -2.19; Si 2.93 -1.91 -0.50"}, "hops": [{"top_eV": 1.84, "top_is": "the highest point of a pull or a band, as no saddle converged", "neighbours_at_the_top_Å": "Si 2.22, Si 2.33, Si 2.47, Si 2.54, Si 2.56, Si 2.62, Si 3.06", "next_site_eV": 0.44, "neighbours_there_Å": "Si 2.25, Si 2.27, Si 2.38, Si 2.66", "guest_moves_Å": 2.4, "film's_largest_move_Å": 2.1, "lesser_sites_passed": 3}, {"top_eV": 1.09, "top_is": "the highest point of a pull or a band, as no saddle converged", "neighbours_at_the_top_Å": "Si 2.25, Si 2.27, Si 2.31, Si 2.54, Si 2.62, Si 2.97", "next_site_eV": 0.7, "neighbours_there_Å": "Si 2.20, Si 2.26, Si 2.35, Si 2.50, Si 2.52, Si 2.87, Si 3.00", "guest_moves_Å": 2.2, "film's_largest_move_Å": 2.1, "lesser_sites_passed": 2}, {"top_eV": 2.17, "neighbours_at_the_top_Å": "Si 2.25, Si 2.38, Si 2.39, Si 2.40, Si 2.54, Si 2.96, Si 3.08", "next_site_eV": 0.13, "neighbours_there_Å": "Si 2.29, Si 2.35, Si 2.38, Si 2.42, Si 2.54, Si 2.56, Si 2.92", "guest_moves_Å": 3.4, "film's_largest_move_Å": 2.0, "lesser_sites_passed": 3}, {"top_eV": 1.22, "top_is": "the highest point of a pull or a band, as no saddle converged", "neighbours_at_the_top_Å": "Si 2.27, Si 2.31, Si 2.37, Si 2.48, Si 2.66, Si 2.87, Si 2.93", "next_site_eV": 0.98, "neighbours_there_Å": "Si 2.29, Si 2.38, Si 2.39, Si 2.40, Si 2.57, Si 2.73", "guest_moves_Å": 1.7, "film's_largest_move_Å": 0.8}, {"top_eV": 1.24, "top_is": "the highest point of a pull or a band, as no saddle converged", "neighbours_at_the_top_Å": "Si 2.27, Si 2.28, Si 2.41, Si 2.67, Si 2.69, Si 3.07, Si 3.11", "next_site_eV": 0.74, "neighbours_there_Å": "Si 2.27, Si 2.32, Si 2.32, Si 2.47, Si 2.67", "guest_moves_Å": 0.9, "film's_largest_move_Å": 0.5}, {"top_eV": 1.5, "top_is": "the highest point of a pull or a band, as no saddle converged", "neighbours_at_the_top_Å": "Si 2.26, Si 2.27, Si 2.28, Si 2.31, Si 2.60, Si 2.97", "next_site_eV": 1.45, "neighbours_there_Å": "Si 2.25, Si 2.28, Si 2.29, Si 2.33, Si 2.58, Si 2.85, Si 2.97", "guest_moves_Å": 1.5, "film's_largest_move_Å": 1.0}], "film's_bonds_changed_at_the_end": {"broken": {"Si–Si": 3}, "made": {"Si–Si": 2}}, "lasting_change_in_the_film_eV": -0.74}}, "cell 2": {"search": "261 pulls and 20 bands met 184 sites and 4 converged saddles, in 18,973 force calls, of which the last 4,696 gained little or nothing. It had gone on from a lower site that was found after it first ended.", "r²SCAN": {"lowest_site": {"film's_bonds_changed": {"broken": {"Si–Si": 4}, "made": {"Si–Si": 4}}, "neighbours_Å": "Si 2.31, Si 2.36, Si 2.37, Si 2.51, Si 2.52, Si 2.56", "cell's_moment_μB": 0, "film's_strain_energy_eV": 0.84, "atoms_within_3.6_Å_of_the_guest_xyz": "Si -2.25 0.44 -0.29; Si -1.21 -0.58 1.94; Si 0.13 -2.33 -0.39; Si 0.98 0.44 2.27; Si 0.95 2.25 0.61; Si -0.65 0.11 -2.47; Si 1.34 2.73 -1.72"}, "highest_top": {"distance_from_the_lowest_site_Å": 6.6, "film's_bonds_changed_since_then": {"broken": {"Si–Si": 2}, "made": {"Si–H": 1}}, "neighbours_Å": "H 1.84, Si 2.23, Si 2.23, Si 2.38, Si 2.56, Si 3.01", "cell's_moment_μB": 0.0, "guest's_Hirshfeld_moment_μB": 0.13, "film's_strain_energy_eV": 2.25, "atoms_within_3.6_Å_of_the_guest_xyz": "H -0.52 0.56 1.68; Si -1.39 1.43 -1.00; Si 2.02 -0.92 0.21; Si 1.09 0.25 -2.10; Si -2.47 -0.63 -0.20; Si -1.42 -2.53 0.79; Si -0.02 0.36 3.14; Si -0.83 3.30 0.27"}, "hops": [{"top_eV": 1.96, "top_is": "the highest point of a pull or a band, as no saddle converged", "neighbours_at_the_top_Å": "Si 2.27, Si 2.36, Si 2.39, Si 2.43, Si 2.92, Si 3.03", "next_site_eV": 0.65, "neighbours_there_Å": "Si 2.25, Si 2.32, Si 2.32, Si 2.38, Si 2.46, Si 2.56, Si 2.68", "guest_moves_Å": 1.9, "film's_largest_move_Å": 0.6}, {"top_eV": 2.37, "top_is": "the highest point of a pull or a band, as no saddle converged", "neighbours_at_the_top_Å": "Si 2.25, Si 2.37, Si 2.51, Si 2.60, Si 2.63, Si 2.63, Si 2.69, Si 2.96", "next_site_eV": 1.74, "neighbours_there_Å": "Si 2.29, Si 2.35, Si 2.46, Si 2.48, Si 2.58, Si 2.58, Si 2.60, Si 3.01", "guest_moves_Å": 2.1, "film's_largest_move_Å": 0.6}, {"top_eV": 2.39, "top_is": "the highest point of a pull or a band, as no saddle converged", "neighbours_at_the_top_Å": "Si 2.24, Si 2.36, Si 2.39, Si 2.42, Si 2.78, Si 2.91, Si 3.13", "next_site_eV": 0.75, "neighbours_there_Å": "H 2.22, Si 2.25, Si 2.29, Si 2.34, Si 2.42, Si 2.63, Si 2.71", "guest_moves_Å": 3.7, "film's_largest_move_Å": 1.4}, {"top_eV": 2.54, "top_is": "the highest point of a pull or a band, as no saddle converged", "neighbours_at_the_top_Å": "H 1.84, Si 2.23, Si 2.23, Si 2.38, Si 2.56, Si 3.01", "next_site_eV": 1.7, "neighbours_there_Å": "Si 2.23, Si 2.27, Si 2.42, Si 2.56, Si 2.70", "guest_moves_Å": 2.3, "film's_largest_move_Å": 0.9, "lesser_sites_passed": 1}, {"top_eV": 2.52, "neighbours_at_the_top_Å": "Si 2.29, Si 2.30, Si 2.55, Si 2.56, Si 2.77, Si 2.87, Si 2.92", "next_site_eV": 1.49, "neighbours_there_Å": "Si 2.18, Si 2.32, Si 2.42, Si 2.43, Si 2.50", "guest_moves_Å": 2.2, "film's_largest_move_Å": 0.7}, {"top_eV": 1.98, "top_is": "the highest point of a pull or a band, as no saddle converged", "neighbours_at_the_top_Å": "Si 2.28, Si 2.34, Si 2.41, Si 2.44, Si 2.46, Si 2.64, Si 3.12", "next_site_eV": 1.15, "neighbours_there_Å": "Si 2.32, Si 2.35, Si 2.46, Si 2.48, Si 2.52, Si 2.58, Si 2.64, Si 2.67", "guest_moves_Å": 1.7, "film's_largest_move_Å": 1.7, "lesser_sites_passed": 1}], "film's_bonds_changed_at_the_end": {"broken": {"Si–Si": 6}, "made": {"Si–Si": 5}}, "lasting_change_in_the_film_eV": 0.61}}, "cell 3": {"search": "5 paths that a learned potential proposed, 149 pulls (33 of them drawing together atoms of the film that had lost a bond) and 15 bands met 152 sites and 0 converged saddles, in 16,199 force calls, of which the last 4,619 gained little or nothing.", "r²SCAN": {"lowest_site": {"film's_bonds_changed": {"broken": {"Si–Si": 2}, "made": {"Si–Si": 2}}, "neighbours_Å": "Si 2.37, Si 2.39, Si 2.41, Si 2.45, Si 2.46, Si 2.50", "cell's_moment_μB": 0, "film's_strain_energy_eV": 0.97, "atoms_within_3.6_Å_of_the_guest_xyz": "Si 1.09 -0.93 -1.89; Si -1.19 -1.55 -1.36; Si -0.29 -0.68 2.30; Si -2.07 0.53 1.18; Si 2.26 -0.93 0.35; Si -1.32 2.03 -0.62; Si -2.86 -1.46 0.31; H 2.26 -2.40 0.65"}, "highest_top": {"distance_from_the_lowest_site_Å": 4.3, "film's_bonds_changed_since_then": {"broken": {"Si–Si": 1}, "made": {"Si–Si": 1}}, "neighbours_Å": "Si 2.34, Si 2.35, Si 2.37, Si 2.47, Si 2.48, Si 2.73, Si 2.90, Si 2.94", "cell's_moment_μB": 0, "film's_strain_energy_eV": 2.01, "atoms_within_3.6_Å_of_the_guest_xyz": "Si -1.60 -1.38 -1.01; Si 1.75 -1.02 1.19; Si -1.08 1.98 0.74; Si 0.82 -1.73 -1.57; Si 1.00 1.03 2.03; Si -2.43 0.88 -0.87; Si -1.67 -1.94 1.36; Si 1.92 0.33 -2.20; H 3.15 -0.90 0.65; Si 1.34 -3.13 0.29"}, "hops": [{"top_eV": 1.64, "top_is": "the highest point of a pull or a band, as no saddle converged", "neighbours_at_the_top_Å": "Si 2.29, Si 2.35, Si 2.36, Si 2.47, Si 2.90, Si 2.91, Si 2.96", "next_site_eV": 0.56, "neighbours_there_Å": "Si 2.32, Si 2.33, Si 2.36, Si 2.37, Si 2.49, Si 2.81", "guest_moves_Å": 2.5, "film's_largest_move_Å": 0.5}, {"top_eV": 1.85, "top_is": "the highest point of a pull or a band, as no saddle converged", "neighbours_at_the_top_Å": "Si 2.30, Si 2.32, Si 2.32, Si 2.39, Si 2.51, Si 2.94", "next_site_eV": 1.3, "neighbours_there_Å": "Si 2.33, Si 2.36, Si 2.38, Si 2.40, Si 2.54, Si 2.59, Si 2.61", "guest_moves_Å": 2.1, "film's_largest_move_Å": 3.0, "lesser_sites_passed": 1}, {"top_is": "the highest point of a pull or a band, as no saddle converged", "neighbours_at_the_top_Å": "Si 2.34, Si 2.35, Si 2.37, Si 2.47, Si 2.48, Si 2.73, Si 2.90, Si 2.94", "next_site_eV": 1.39, "neighbours_there_Å": "Si 2.33, Si 2.33, Si 2.35, Si 2.36, Si 2.43, Si 2.62", "guest_moves_Å": 3.0, "film's_largest_move_Å": 2.6, "lesser_sites_passed": 1}, {"top_eV": 1.63, "top_is": "the highest point of a pull or a band, as no saddle converged", "neighbours_at_the_top_Å": "Si 2.29, Si 2.31, Si 2.36, Si 2.44, Si 2.48, Si 2.60, Si 2.94", "next_site_eV": 0.64, "neighbours_there_Å": "Si 2.34, Si 2.38, Si 2.42, Si 2.44, Si 2.48, Si 2.77, Si 2.84", "guest_moves_Å": 1.6, "film's_largest_move_Å": 1.1}, {"top_eV": 1.72, "top_is": "the highest point of a pull or a band, as no saddle converged", "neighbours_at_the_top_Å": "Si 2.33, Si 2.36, Si 2.37, Si 2.43, Si 2.44, Si 2.83, Si 2.99", "next_site_eV": 0.67, "neighbours_there_Å": "Si 2.31, Si 2.35, Si 2.38, Si 2.49, Si 2.52, Si 2.59", "guest_moves_Å": 2.0, "film's_largest_move_Å": 1.0}, {"top_eV": 1.66, "top_is": "the highest point of a pull or a band, as no saddle converged", "neighbours_at_the_top_Å": "Si 2.29, Si 2.32, Si 2.40, Si 2.61, Si 2.66", "next_site_eV": 1.17, "neighbours_there_Å": "Si 2.33, Si 2.35, Si 2.38, Si 2.49, Si 2.62, Si 2.81, Si 3.00", "guest_moves_Å": 3.1, "film's_largest_move_Å": 0.4, "lesser_sites_passed": 1}], "film's_bonds_changed_at_the_end": {"broken": {"Si–Si": 2}, "made": {"Si–Si": 2}}, "lasting_change_in_the_film_eV": -0.83}}}, "doubts": ["Some of these results are doubtful; see the notes after them."], "notes_on_the_results": {"doubts": ["In cell 1 the guest leaves the film damaged, so a lower way probably exists, which may be a collective one.", "At the highest top in cell 2, in PBEsol, a hole lies in the film, or in a new bond between its anions.", "At the highest top in cell 2, the state in r²SCAN, r²SCAN+rVV10, HSE06 and DD-PBE0 has opposite spins on different atoms, but the structure was found without spin.", "The highest top in cell 2 is the highest point of a pull or a band, as no saddle converged, so it's rough, and more often too high than too low.", "In cell 2 the guest leaves the film damaged, so a lower way probably exists, which may be a collective one.", "The highest top in cell 3 is the highest point of a pull or a band, as no saddle converged, so it's rough."]}, "run_times": ["further relaxations at one charge, in r²SCAN at the searches' cutoff, in our DFT code, 3 runs (121 atoms): 123 to 162 s each on one H100.", "a stretch of the search for hops, in r²SCAN at the searches' cutoff, in our DFT code, 6 runs (121 atoms): 429 to 1,383 s each on one H100.", "searches for saddles and their ends with a learned potential, and not DFT, 4 runs (121 atoms): 414 to 492 s each on one shared H100.", "saddles from proposed paths, in r²SCAN at the searches' cutoff, in our DFT code, 2 runs (121 atoms): 461 to 518 s each on one H100.", "bands that could complete a lower chain, in r²SCAN at the searches' cutoff, in our DFT code, 3 runs (121 atoms): 52 to 57 s each on one H100.", "single points in r²SCAN, with the search for lower states, in our DFT code, 13 runs (120 to 121 atoms): 142 to 1,010 s each on 8 vCPUs (AMD EPYC, AMD EPYC 9755, Intel Xeon).", "single points in r²SCAN, then r²SCAN+rVV10, then PBEsol, with the search for lower states, in our DFT code, 8 runs (121 atoms): 220 to 544 s each on 8 vCPUs (AMD EPYC, AMD EPYC 9755).", "single points in HSE06, then DD-PBE0, with the search for lower states, in our DFT code, 8 runs (121 atoms): 26 to 39 s each on one H100.", "relaxations of the film with the guest taken out, in r²SCAN at the searches' cutoff, in our DFT code, 4 runs (120 atoms): 747 to 3,394 s each on 4 vCPUs (AMD EPYC 9755, Intel Xeon)."]}